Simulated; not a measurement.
{"material": "W(110) on InTaO₄(010) (wolframite structure)", "family": "metal films on oxides and halides", "design": {"metal": "W(110)", "substrate": "InTaO4(010)"}, "interface": "W(110) on InTaO₄(010) (wolframite structure)", "metal_structure": "bcc", "model": "A clean film on a clean face, at 0 K. It is strained to a common cell with at least six of its atoms to a layer, and never to a smaller one or a multiple of that, even where the two lattices match, so it usually meets the face at many different sites. The work of adhesion is the work to part them, or twice the metal's surface energy if that is less. The contact angle follows from it by the Young–Dupré equation.", "method": "r²SCAN+rVV10 with PAW at 450 eV, in the DFT code. The learned potential PET-MAD searched for the face's reconstruction and the film's placing, and DFT relaxed the lowest that it found, with the ceramic's lower half held and the film's outer layers rigid. There is no dipole correction. Each material's crystal and surface energy, and an insulator's band edges, were calculated once beforehand, and aren't among this design's timed runs.", "check_against_measurements": {"summary": "The work of adhesion was compared with published wetting, mostly read at second hand (Harding 1970, Ogino 1973, Li 1992, Gladkikh 2015, and others). Nearly all is of liquid drops, whose works were divided by 0.78, the median ratio of the liquids' measured tensions to the calculated surface energies. On 46 pairs, changes were 0.73 J/m² off, against 0.84 for predicting none, but changes of substrate alone were no better than predicting none, and Fe, Co and Ni on silica came out about 1 J/m² too low. So the least change is supported only for a change of metal. A single contact angle, fitted to all pairs, does better, at 0.60. Pairs that reacted in the laboratory were left out, though some are allowed here, such as Ti on MgO. The angle was not scored, and the height and the barrier are unchecked. Three pairs that were found later, on Y₂O₃ and BaTiO₃, were missed by 0.4 to 0.6 J/m², and leave those figures nearly as they are. Only 16 of the listed crystals were compared, so the rest are unchecked, as are films of Sb, Bi and compounds.", "properties": {"work of adhesion": {"bar": "missed, with an error in a change of 0.73 J/m² where at most 0.45 was allowed, and 73% of signs right where 80% were needed", "least_change_taken_as_resolved": "0.8 J/m²"}}, "failed": {"a work of adhesion's change between two substrates": "an error in a change of 0.68 J/m², against a bar of 0.45 and 0.60 for predicting no change"}}, "warnings": ["There is no Hubbard U, and no spin unless the metal is a magnet, so electrons that pass to the oxide's cations are poorly described."], "work_of_adhesion_J_per_m2": 2.12, "work_to_part_J_per_m2": 2.12, "work_to_part_before_sides_relax_J_per_m2": 3.36, "work_to_part_by_PET_MAD_J_per_m2": 1.65, "given_back_as_sides_relax_J_per_m2": {"film": 0.19, "ceramic": 1.04}, "contact_angle_degrees": 117, "metal_surface_energy_J_per_m2": 3.91, "ceramic_surface_energy_mean_of_both_faces_J_per_m2": 1.17, "first_layer_above_highest_ceramic_atom_angstrom": 1.89, "first_layer_to_nearest_ceramic_atom": {"W–O": {"least_angstrom": 2.16, "mean_angstrom": 2.53, "film_atoms": 11, "film_atoms_near_the_least": 7, "near_means_within_angstrom": 0.35}, "W–In": {"least_angstrom": 2.75, "mean_angstrom": 3.18, "film_atoms": 11, "film_atoms_near_the_least": 6, "near_means_within_angstrom": 0.35}, "W–Ta": {"least_angstrom": 3.25, "mean_angstrom": 3.9, "film_atoms": 11, "film_atoms_near_the_least": 2, "near_means_within_angstrom": 0.35}}, "in_the_top_angstrom_of_a_cell_of_the_bare_face": "2 O and 1 In", "area_angstrom2": 74.7, "film_principal_strains": [-0.0082, -0.0312], "angle_as_laid_between_film_shortest_in_plane_bond_and_face_shortest_repeat_degrees": 10.0, "k_mesh": [5, 2, 1], "electron_barrier_with_HSE06_edges_eV": 1.0, "ceramic_HSE06_gap_on_its_mesh_eV": 5.46, "barrier_range_over_the_middle_atoms_eV": 0.31, "barrier_definition": "The bulk's HSE06 conduction edge, lined up on the electrostatic potential at the slab's middle atoms, less the slab's r²SCAN+rVV10 Fermi level. The range is the span of those atoms' line-ups. That span is between single sites of a thin, relaxed slab, and isn't the mean's error. In 173 test designs the innermost atoms alone moved the mean by at most about 0.25 eV.", "bulk_HSE06_and_r2SCAN_edges_seconds_on_16_CPUs": 35, "crystals": ["InTaO₄ is indexed in P2/c, with a = 4.831 Å, b = 5.777 Å, c = 5.155 Å, β = 91.3°, as DFT relaxed it. It started from the Crystallography Open Database's entry 4329321, which PET-MAD relaxed first."], "structure_relaxed_by_PET_MAD": {"cell_angstrom": [[-5.155, 0.0, 0.0], [0.328, -14.489, 0.0], [0.0, 0.0, 30.045]], "elements": ["O", "O", "O", "O", "O", "O", "In", "In", "In", "Ta", "Ta", "Ta", "O", "O", "O", "O", "O", "O", "O", "O", "O", "O", "O", "O", "Ta", "Ta", "Ta", "In", "In", "In", "O", "O", "O", "O", "O", "O", "O", "O", "O", "O", "O", "O", "In", "In", "In", "Ta", "Ta", "Ta", "O", "O", "O", "O", "O", "O", "O", "O", "O", "O", "O", "O", "Ta", "Ta", "Ta", "In", "In", "In", "O", "O", "O", "O", "O", "O", "W", "W", "W", "W", "W", "W", "W", "W", "W", "W", "W", "W", "W", "W", "W", "W", "W", "W", "W", "W", "W", "W", "W", "W", "W", "W", "W", "W", "W", "W", "W", "W", "W", "W", "W", "W", "W", "W", "W", "W", "W", "W", "W", "W"], "positions_angstrom": [[-2.074, -8.403, 5.5], [-2.184, -3.574, 5.5], [-1.965, -13.233, 5.5], [-0.171, -6.083, 5.501], [-0.28, -1.253, 5.501], [-0.061, -10.913, 5.501], [-3.645, -9.658, 6.025], [-3.754, -4.828, 6.025], [-3.535, -14.488, 6.025], [-1.123, -7.243, 6.626], [-1.232, -2.413, 6.626], [-1.013, -12.073, 6.626], [-4.694, -8.306, 7.151], [-4.803, -3.476, 7.151], [-4.584, -13.135, 7.151], [-2.707, -6.182, 7.151], [-2.816, -1.352, 7.151], [-2.598, -11.011, 7.151], [-0.166, -6.201, 8.292], [-0.276, -1.372, 8.292], [-0.057, -11.031, 8.292], [-2.081, -8.287, 8.292], [-2.19, -3.458, 8.292], [-1.972, -13.117, 8.292], [-3.701, -7.245, 8.741], [-3.811, -2.415, 8.741], [-3.592, -12.075, 8.741], [-1.07, -9.66, 9.555], [-1.179, -4.83, 9.555], [-1.289, -0.0, 9.555], [-2.951, -5.992, 9.925], [-3.06, -1.162, 9.925], [-2.841, -10.822, 9.925], [-4.453, -8.497, 9.925], [-4.562, -3.668, 9.925], [-4.344, -13.327, 9.925], [-1.882, -8.492, 11.335], [-1.975, -3.665, 11.316], [-1.772, -13.339, 11.293], [-0.384, -5.998, 11.314], [-0.479, -1.172, 11.335], [-0.259, -10.815, 11.291], [-3.65, -9.651, 11.591], [-3.757, -4.832, 11.591], [-3.863, -0.014, 11.592], [-1.154, -7.218, 12.508], [-1.206, -2.446, 12.51], [-1.017, -12.076, 12.448], [-4.679, -8.327, 12.979], [-4.716, -3.483, 12.956], [-4.541, -13.146, 12.92], [-2.798, -6.181, 12.956], [-2.835, -1.338, 12.984], [-2.647, -11.009, 12.918], [-0.224, -6.177, 14.071], [-0.26, -1.39, 14.14], [-0.096, -11.051, 14.056], [-2.096, -8.276, 14.138], [-2.133, -3.492, 14.075], [-1.935, -13.103, 14.06], [-3.751, -7.274, 14.457], [-3.76, -2.394, 14.461], [-3.592, -12.077, 14.444], [-1.139, -9.77, 15.318], [-1.182, -4.84, 15.406], [-0.891, -14.388, 15.317], [-3.217, -6.056, 15.886], [-3.006, -1.424, 15.922], [-3.048, -10.858, 15.79], [-4.499, -8.248, 15.921], [-4.3, -3.608, 15.894], [-4.14, -13.288, 15.8], [-3.755, -4.834, 17.554], [-1.437, -3.529, 17.943], [-4.265, -2.207, 17.654], [-3.245, -7.463, 17.648], [-0.922, -6.143, 17.942], [-2.703, -10.129, 17.786], [-0.372, -8.79, 17.77], [-2.136, -12.748, 17.909], [-5.039, -11.414, 17.906], [-1.652, -15.368, 17.77], [-4.478, -14.031, 17.789], [-5.167, -4.164, 20.046], [-2.896, -2.86, 20.005], [-0.542, -1.538, 20.035], [-4.615, -6.808, 20.005], [-2.344, -5.508, 20.047], [-4.104, -9.429, 20.035], [-1.813, -8.13, 20.032], [-3.591, -12.078, 20.061], [-1.273, -10.742, 20.047], [-3.077, -14.728, 20.036], [-0.753, -13.415, 20.048], [-3.755, -4.837, 22.31], [-1.442, -3.52, 22.31], [-4.284, -2.202, 22.31], [-3.227, -7.471, 22.31], [-0.914, -6.154, 22.31], [-2.699, -10.106, 22.31], [-0.386, -8.788, 22.31], [-2.17, -12.74, 22.31], [-5.012, -11.423, 22.31], [-1.642, -15.374, 22.31], [-4.484, -14.057, 22.31], [-5.176, -4.178, 24.546], [-2.863, -2.861, 24.546], [-0.55, -1.544, 24.546], [-4.648, -6.812, 24.546], [-2.335, -5.495, 24.546], [-4.12, -9.447, 24.546], [-1.806, -8.13, 24.546], [-3.591, -12.081, 24.546], [-1.278, -10.764, 24.546], [-3.063, -14.716, 24.546], [-0.75, -13.398, 24.546]]}, "structure_relaxed_by_DFT": {"cell_angstrom": [[-5.155, 0.0, 0.0], [0.328, -14.489, 0.0], [0.0, 0.0, 30.045]], "elements": ["O", "O", "O", "O", "O", "O", "In", "In", "In", "Ta", "Ta", "Ta", "O", "O", "O", "O", "O", "O", "O", "O", "O", "O", "O", "O", "Ta", "Ta", "Ta", "In", "In", "In", "O", "O", "O", "O", "O", "O", "O", "O", "O", "O", "O", "O", "In", "In", "In", "Ta", "Ta", "Ta", "O", "O", "O", "O", "O", "O", "O", "O", "O", "O", "O", "O", "Ta", "Ta", "Ta", "In", "In", "In", "O", "O", "O", "O", "O", "O", "W", "W", "W", "W", "W", "W", "W", "W", "W", "W", "W", "W", "W", "W", "W", "W", "W", "W", "W", "W", "W", "W", "W", "W", "W", "W", "W", "W", "W", "W", "W", "W", "W", "W", "W", "W", "W", "W", "W", "W", "W", "W", "W", "W"], "positions_angstrom": [[-2.074, -8.403, 5.5], [-2.184, -3.574, 5.5], [-1.965, -13.233, 5.5], [-0.171, -6.083, 5.501], [-0.28, -1.253, 5.501], [-0.061, -10.913, 5.501], [-3.645, -9.658, 6.025], [-3.754, -4.828, 6.025], [-3.535, -14.488, 6.025], [-1.123, -7.243, 6.626], [-1.232, -2.413, 6.626], [-1.013, -12.073, 6.626], [-4.694, -8.306, 7.151], [-4.803, -3.476, 7.151], [-4.584, -13.135, 7.151], [-2.707, -6.182, 7.151], [-2.816, -1.352, 7.151], [-2.598, -11.011, 7.151], [-0.166, -6.201, 8.292], [-0.276, -1.372, 8.292], [-0.057, -11.031, 8.292], [-2.081, -8.287, 8.292], [-2.19, -3.458, 8.292], [-1.972, -13.117, 8.292], [-3.701, -7.245, 8.741], [-3.811, -2.415, 8.741], [-3.592, -12.075, 8.741], [-1.07, -9.66, 9.555], [-1.179, -4.83, 9.555], [-1.289, -0.0, 9.555], [-2.951, -5.992, 9.925], [-3.06, -1.162, 9.925], [-2.841, -10.822, 9.925], [-4.453, -8.497, 9.925], [-4.562, -3.668, 9.925], [-4.344, -13.327, 9.925], [-1.881, -8.481, 11.296], [-1.983, -3.659, 11.285], [-1.78, -13.335, 11.251], [-0.375, -6.002, 11.286], [-0.477, -1.18, 11.297], [-0.25, -10.815, 11.251], [-3.651, -9.643, 11.628], [-3.756, -4.83, 11.63], [-3.862, -0.019, 11.628], [-1.146, -7.222, 12.509], [-1.213, -2.439, 12.509], [-1.015, -12.075, 12.431], [-4.686, -8.33, 12.972], [-4.746, -3.493, 12.946], [-4.555, -13.145, 12.881], [-2.768, -6.17, 12.946], [-2.828, -1.332, 12.972], [-2.631, -11.006, 12.882], [-0.206, -6.182, 14.05], [-0.268, -1.378, 14.095], [-0.092, -11.045, 14.014], [-2.091, -8.286, 14.094], [-2.153, -3.481, 14.049], [-1.939, -13.108, 14.013], [-3.735, -7.265, 14.469], [-3.778, -2.399, 14.469], [-3.593, -12.077, 14.424], [-1.105, -9.76, 15.33], [-1.179, -4.831, 15.419], [-0.926, -14.392, 15.33], [-3.238, -6.052, 15.883], [-3.085, -1.389, 15.911], [-3.019, -10.865, 15.74], [-4.426, -8.277, 15.91], [-4.274, -3.614, 15.883], [-4.164, -13.291, 15.739], [-3.755, -4.833, 17.588], [-1.423, -3.516, 17.947], [-4.248, -2.221, 17.68], [-3.262, -7.447, 17.68], [-0.932, -6.152, 17.947], [-2.676, -10.12, 17.778], [-0.372, -8.791, 17.796], [-2.172, -12.739, 17.924], [-5.008, -11.418, 17.925], [-1.654, -15.366, 17.796], [-4.504, -14.037, 17.778], [-5.164, -4.161, 20.05], [-2.889, -2.862, 20.009], [-0.544, -1.534, 20.036], [-4.62, -6.806, 20.009], [-2.345, -5.508, 20.05], [-4.101, -9.427, 20.041], [-1.81, -8.134, 20.036], [-3.59, -12.079, 20.069], [-1.272, -10.745, 20.052], [-3.079, -14.731, 20.041], [-0.754, -13.413, 20.052], [-3.754, -4.834, 22.315], [-1.441, -3.517, 22.315], [-4.283, -2.2, 22.315], [-3.226, -7.469, 22.315], [-0.913, -6.152, 22.315], [-2.698, -10.103, 22.315], [-0.384, -8.786, 22.315], [-2.169, -12.738, 22.315], [-5.011, -11.42, 22.315], [-1.641, -15.372, 22.315], [-4.483, -14.055, 22.315], [-5.175, -4.176, 24.551], [-2.862, -2.858, 24.551], [-0.549, -1.541, 24.551], [-4.647, -6.81, 24.551], [-2.334, -5.493, 24.551], [-4.118, -9.444, 24.551], [-1.805, -8.127, 24.551], [-3.59, -12.079, 24.551], [-1.277, -10.762, 24.551], [-3.062, -14.713, 24.551], [-0.749, -13.396, 24.551]]}, "notes_on_the_results": {"warnings": ["The ceramic's top, from which the height is taken, is at its highest O, and 0.21 Å above the bare face's. Of the atoms in its outer 1 Å, 4 of 6 O have risen by 0.18 to 0.21 Å and 3 of 3 In have risen by 0.16 to 0.25 Å. The rest have kept their heights within 0.1 Å."]}, "run_times": ["search of a film's placings with PET-MAD (116 atoms): 64 s on 16 vCPUs (AMD EPYC).", "r²SCAN+rVV10 relaxation of a slab, 5 runs (44 to 116 atoms): 50 to 326 s each on 16 vCPUs (AMD EPYC).", "r²SCAN+rVV10 levels of a slab (116 atoms): 84 s on 16 vCPUs (Intel Xeon)."]}